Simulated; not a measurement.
{"formula": "CaPdSn2", "space_group": "P2_1/m", "property": "Mössbauer parameters", "of": {"nucleus": "119Sn"}, "method": {"name": "r²SCAN", "program": "dft", "known_error": "In our tests its isomer shifts missed 27 measured ones by 0.12 mm/s on average, and its splittings were typically a quarter off, and too large for tin(II)."}, "notes": ["The parameters are for atoms at rest. Velocities are for the γ ray of 23.87 keV. The splitting has the sign of eQVzz, for the excited level's tabulated quadrupole moment Q of −132 mb (Stone, IAEA, INDC(NDS)-0833, 2021). A site's number counts its element's sites in the structure's order.", "The isomer shift is against CaSnO₃ or SnO₂, from the density at the nucleus by a straight line that is fitted to the measured shifts of 27 sites. How well it ranks similar crystals hasn't been tested.", "Spin–orbit coupling is left out, which can move the gradients at and beside Sn. In our tests it moved some heavy elements' by next to nothing, and Bi's in Bi₂Se₃ by over half."], "structure": {"cell": {"a": 4.435, "b": 4.427, "c": 10.201, "beta": 99.86}, "sites": [["Ca", "2e", 0.1402, 0.25, 0.2242], ["Pd", "2e", 0.3149, 0.25, 0.6582], ["Sn", "2e", 0.4045, 0.25, 0.9187], ["Sn", "2e", 0.7509, 0.25, 0.4994]], "relaxed_in": "r²SCAN", "starting_structure": "a calculated one from the Alexandria database"}, "values": {"sites": {"Sn1": {"isomer_shift_mm_per_s": 1.98, "quadrupole_splitting_mm_per_s": 0.97, "Vzz_1e21_V_per_m2": -11.4, "asymmetry": 0.39, "Vzz_axis": "along c (towards a neighbouring Pd)"}, "Sn2": {"isomer_shift_mm_per_s": 1.8, "quadrupole_splitting_mm_per_s": 1.19, "Vzz_1e21_V_per_m2": -14.4, "asymmetry": 0.05, "Vzz_axis": "at 54° to its shortest bond (to Pd)"}}, "mean_isomer_shift_mm_per_s": 1.89}, "ground_state": {"method": "r²SCAN", "program": "dft", "energy_above_hull_meV_per_atom": 40, "magnetic_order": "none"}, "notes_on_the_results": {"notes": ["By Löwdin's projections, Sn1's valence shell holds 1.41 s and 2.95 p electrons, of which the p orbital along the axis of Vzz holds 1.06 electrons, and the two across it 0.95 each on average; Sn2's valence shell holds 1.39 s and 2.83 p electrons, of which the p orbital along the axis of Vzz holds 1.13 electrons, and the two across it 0.85 each on average. These counts move charge from anions to cations, so they compare only between sites with like neighbours, and to about 0.03 electron. In our tests such counts followed large changes of a gradient, but not always those of about 10%. In a few test crystals an s electron was worth about +3.6 mm/s of shift, and a p electron −0.4.", "The remaining notes are on the crystal's structure and ground state.", "The crystal lies 40 meV per atom above another structure of this formula, one from the Materials Project in space group Cmcm."]}, "run_times": {"this_property": ["r²SCAN single point with electric field gradients, 2 runs (8 atoms): 22 s (960 k-points) and 56 s (2,160 k-points) on 16 vCPUs (Intel Xeon).", "r²SCAN single point (8 atoms, 432 k-points): 22 s on 16 vCPUs (Intel Xeon).", "Together these used 27 vCPU-minutes."]}}